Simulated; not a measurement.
{"formula": "Ba2PdH4", "space_group": "Pnma", "property": "vacancy", "of": {"defect": "Ba vacancy", "charge": 0}, "method": {"name": "r²SCAN supercell, relaxed in a fixed cell", "program": "dft", "known_error": "In 25 pure metals the vacancy's energy was 0.3 eV from the measured one on average and up to 1.1 eV off, and five vacancies other than O's in compounds with a gap were 0.2 to 1.1 eV too low; no alloy or metallic compound was checked, and of magnetic compounds only two oxides, whose O vacancies were 0.3 and 0.9 eV too high."}, "notes": ["Only the neutral defect was calculated, though in a crystal with a gap a charged one may cost less.", "An element's sites are numbered in the order in which the structure lists them.", "The remaining notes are on the crystal's structure and ground state.", "The gap in r²SCAN is typically 20 to 30% too narrow, by our tests."], "values": {"formation_energy_with_its_atom_put_in_its_element_eV": null, "element_as": null, "change_of_net_moment_muB": null}, "structure": {"cell": {"a": 8.052, "b": 5.775, "c": 10.183}, "sites": [["Ba", "4c", 0.0131, 0.25, 0.1668], ["Ba", "4c", 0.3539, 0.25, 0.9034], ["Pd", "4c", 0.259, 0.25, 0.5804], ["H", "4c", 0.1715, 0.25, 0.4196], ["H", "4c", 0.4764, 0.25, 0.6112], ["H", "8d", 0.1787, 0.5048, 0.6561]], "relaxed_in": "r²SCAN", "starting_structure": "a calculated one from the Materials Project"}, "ground_state": {"method": "r²SCAN", "program": "dft", "energy_above_hull_meV_per_atom": 0, "magnetic_order": "none"}, "notes_on_the_results": {"notes": ["Its energy isn't settled. Of the 85 atoms over 5.0 Å away, it moves 1 by more than the 0.5 Å that is allowed. The largest such move is H's 0.75 Å, so the supercell may be too small for it, or the crystal unstable. In a supercell of 112 atoms that repeats every 13.0 Å, the calculation gave 3.09 eV for the vacancy on Ba2, against bcc Ba (space group Im-3m). A lone vacancy's energy in this crystal may be very different, so nothing here counts as a value. A learned potential (PET-OMat) gave DFT its first guess. Eight further starting structures for DFT had a new bond between two of the vacancy's anions. One of those gave the lowest form, though those anions moved apart again."]}, "run_times": {"this_property": ["The learned potential PET-OMat, relaxations of a supercell with a vacancy (111 atoms, 2 defect positions): 2.0 min on 16 vCPUs (AMD EPYC).", "r²SCAN relaxation in a fixed cell, 13 runs (4 k-points): from 49 s (112 atoms, 7 steps) to 3.6 min (111 atoms, 15 steps) on 16 vCPUs (Intel Xeon), summing to 26 min.", "r²SCAN single point, 30 runs (111 atoms): from 12 s (4 k-points) to 2.2 min (16 k-points) on 16 vCPUs, summing to 33 min.", "r²SCAN single point, 2 runs (28 atoms): 20 s (16 k-points) and 24 s (64 k-points) on 4 vCPUs (Intel Xeon).", "Together these used 16 vCPU-hours.", "Its runs, timed or not, include those on the perfect crystal, but not any shared ones behind its element's energy."]}}